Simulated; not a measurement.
{"formula": "Cs6AlSb3", "space_group": "P2_1/m", "property": "Mössbauer parameters", "of": {"nucleus": "121Sb"}, "method": {"name": "r²SCAN+rVV10", "program": "dft", "known_error": "In our tests its isomer shifts missed 16 measured ones by 0.5 mm/s on average, and its quadrupole couplings missed 83 measured ones of various elements, three of them Sb's, by 10% in the median."}, "notes": ["The parameters are for atoms at rest. Velocities are for the γ ray of 37.13 keV. The coupling is eQVzz, for the ground level's tabulated quadrupole moment Q of −543 mb (Stone, IAEA, INDC(NDS)-0833, 2021). A site's number counts its element's sites in the structure's order.", "The isomer shift is against InSb, from the density at the nucleus by a straight line that is fitted to the measured shifts of 16 sites. In our tests that line put InSb itself at +0.47 mm/s, and not at zero. How well it ranks similar crystals hasn't been tested.", "Spin–orbit coupling is left out, which can move the gradients at and beside Sb. In our tests it moved some heavy elements' by next to nothing, and Bi's in Bi₂Se₃ by over half.", "Where the asymmetry is near 1, the signs and Vzz's axis say little.", "The remaining notes are on the crystal's structure and ground state.", "Without spin–orbit coupling, a narrow gap in r²SCAN+rVV10 of a compound of Sb, Te, Hg or Tl can be too wide as well as too narrow."], "values": {"sites": {"Sb1": {"isomer_shift_mm_per_s": 0.84, "quadrupole_coupling_mm_per_s": 6.04, "Vzz_1e21_V_per_m2": -13.8, "asymmetry": 0.54, "Vzz_axis": "along c"}, "Sb2": {"isomer_shift_mm_per_s": 0.78, "quadrupole_coupling_mm_per_s": -4.82, "Vzz_1e21_V_per_m2": 11.0, "asymmetry": 0.88, "Vzz_axis": "towards a neighbouring Al"}, "Sb3": {"isomer_shift_mm_per_s": 0.95, "quadrupole_coupling_mm_per_s": 6.32, "Vzz_1e21_V_per_m2": -14.4, "asymmetry": 0.83, "Vzz_axis": "at 88° to its shortest bond (to Al)"}}, "mean_isomer_shift_mm_per_s": 0.86}, "structure": {"cell": {"a": 10.8, "b": 6.486, "c": 12.664, "beta": 101.09}, "sites": [["Cs", "2e", 0.0429, 0.25, 0.0776], ["Cs", "2e", 0.0516, 0.25, 0.4462], ["Cs", "2e", 0.37, 0.25, 0.9823], ["Cs", "2e", 0.3821, 0.25, 0.3262], ["Cs", "2e", 0.3998, 0.25, 0.6348], ["Cs", "2e", 0.7414, 0.25, 0.215], ["Al", "2e", 0.826, 0.25, 0.7209], ["Sb", "2e", 0.0728, 0.25, 0.7678], ["Sb", "2e", 0.6902, 0.25, 0.8762], ["Sb", "2e", 0.7125, 0.25, 0.5182]], "relaxed_in": "r²SCAN+rVV10", "starting_structure": "a measured one from the Crystallography Open Database"}, "ground_state": {"method": "r²SCAN+rVV10", "program": "dft", "energy_above_hull_meV_per_atom": 0, "magnetic_order": "none"}, "notes_on_the_results": {"notes": ["By Löwdin's projections, Sb1's valence shell holds 1.55 s and 3.83 p electrons, of which the p orbital along the axis of Vzz holds 1.39 electrons, and the two across it 1.22 each on average; Sb2's valence shell holds 1.57 s and 3.86 p electrons, of which the p orbital along the axis of Vzz holds 1.16 electrons, and the two across it 1.35 each on average; Sb3's valence shell holds 1.54 s and 3.82 p electrons, of which the p orbital along the axis of Vzz holds 1.39 electrons, and the two across it 1.22 each on average. These counts move charge from anions to cations, so they compare only between sites with like neighbours, and to about 0.03 electron. In our tests an imbalance of under 0.2 electron followed the gradient poorly. In a few test crystals an s electron was worth about −19 mm/s of shift, and a p electron +1."]}, "run_times": {"this_property": ["r²SCAN+rVV10 single point with electric field gradients (20 atoms, 50 k-points): 17 s on 16 vCPUs (AMD EPYC).", "r²SCAN+rVV10 single point (20 atoms, 50 k-points): 34 s on 16 vCPUs (AMD EPYC).", "Together these used 14 vCPU-minutes."]}}